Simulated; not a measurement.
{"formula": "MgWO4", "space_group": "P2/c", "property": "relaxed structure and ground state", "method": {"name": "r²SCANh", "program": "dft", "in_general": "The crystal is relaxed with density functional theory in a plane-wave PAW code, using r²SCANh, a hybrid of r²SCAN with a tenth of exact exchange, with spin. DFT starts from a learned potential's guess (PET-MAD or PET-OMat) where that lies near the starting structure, and from the starting structure too where the guess goes far. A few collinear magnetic orders are tried wherever a moment survives, and the relaxation keeps the starting symmetry unless such an order lowers it. All this is at 0 K, for perfectly ordered crystals, without zero-point energy, spin–orbit coupling, a Hubbard U or long-range dispersion forces. Here r²SCAN relaxes each crystal first and searches its magnetic orders. r²SCANh then relaxes it again on a coarser k-mesh, and its energy is corrected to the usual mesh by the change that r²SCAN shows between the two. That leaves an error of about 2 meV per atom in an insulator, and up to 20 in a metal. Where both functionals give a crystal no moments and a gap of over 0.15 eV, and r²SCAN shows that the coarser mesh displaces its structure, that is corrected in the same way."}, "values": {"volume_Å3_per_atom": 10.85, "density_g_per_cm3": 6.94, "formation_energy_eV_per_atom": -2.636, "band_gap_eV": 4.7, "least_direct_gap_eV": 4.77, "magnetic_order": "none"}, "structure": {"cell": {"a": 4.676, "b": 5.67, "c": 4.91, "beta": 90.54}, "sites": [["Mg", "2e", 0, 0.1715, 0.25], ["W", "2f", 0.5, 0.6827, 0.25], ["O", "4g", 0.2433, 0.123, 0.5998], ["O", "4g", 0.2844, 0.3927, 0.0631]], "relaxed_in": "r²SCANh", "starting_structure": "a measured one from the Crystallography Open Database", "before_relaxation": {"space_group": "P2/c", "cell": {"a": 4.695, "b": 5.683, "c": 4.937, "beta": 90.93}, "sites": [["Mg", "2e", 0, 0.175, 0.25], ["W", "2f", 0.5, 0.6818, 0.25], ["O", "4g", 0.245, 0.123, 0.599], ["O", "4g", 0.28, 0.394, 0.065]]}}, "measured": ["Measured at an unlisted temperature: a = 4.695 Å, b = 5.683 Å, c = 4.937 Å and β = 90.93° (Zeitschrift für Kristallographie 207, 193, 1993; COD 9013903). The relaxed volume is 1.2% smaller. In the measured cell, the relaxed fractional coordinates put every atom within 0.03 Å of its measured place."], "notes_on_the_results": {"notes": ["Relaxed MgWO₄: space group P2/c, 12 atoms in the primitive cell, 10.85 Å³ per atom, 6.94 g/cm³", "Neighbours: Mg has 6 O (2 at 2.05, 2 at 2.07 and 2 at 2.15 Å) [MgO₆ octahedron, angles 78 to 105°]. W has 6 O (2 at 1.78, 2 at 1.90 and 2 at 2.13 Å) [WO₆ octahedron, uneven bonds, angles 74 to 104°]. O1 has 1 W at 1.78 Å and 2 Mg at 2.07 and 2.15 Å. O2 has 2 W at 1.90 and 2.13 Å and 1 Mg at 2.05 Å. The shortest Mg–Mg distance is 3.13 Å, W–W 3.21 Å and Mg–W 3.47 Å.", "Formation energy: −2.636 eV per atom, from hcp Mg (space group P6_3/mmc), bcc W (space group Im-3m) and O₂ molecules.", "Magnetism: no moments.", "r²SCAN had relaxed the crystal to 10.93 Å³ per atom.", "Band gap (r²SCANh): 4.70 eV, indirect, from a point near k = (0.3, 0, −0.3) to the zone-boundary point k = (0, 0.5, 0). The least direct gap is 4.77 eV, at the zone-boundary point k = (0, 0.5, 0). On this structure r²SCAN's gap is 3.86 eV, from the zone-boundary point k = (0.5, 0, 0) to the zone-boundary point k = (0, 0.5, 0), and its least direct gap is 3.94 eV. Here k is in the reciprocal axes of the conventional cell."]}, "run_times": {"this_calculation": ["r²SCAN single point, 4 runs (12 atoms): from 3 s (36 k-points) to 16 s (72 k-points, spin-polarised) on 4 vCPUs (Intel Xeon), summing to 40 s.", "r²SCAN relaxation (12 atoms, 72 k-points, 6 steps): 22 s on 4 vCPUs (Intel Xeon).", "r²SCANh relaxation (12 atoms, 36 k-points, 4 steps): 48 s on 16 vCPUs (Intel Xeon).", "r²SCAN single point with band energies (12 atoms, 72 k-points, bands at 163 k-points): 5 s on 16 vCPUs (Intel Xeon).", "r²SCAN single point with band energies, 2 runs (12 atoms, 72 k-points): 4 s (bands at 10 k-points) and 6 s (bands at 30 k-points) on 4 vCPUs (Intel Xeon).", "r²SCANh single point with band energies (12 atoms, 48 k-points, bands at 4 k-points): 23 s on 16 vCPUs (Intel Xeon).", "Together these used 25 vCPU-minutes."]}}